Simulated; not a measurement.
{"formula": "Ca2LuRuO6", "space_group": "P2_1/c", "property": "phonon spectrum", "method": {"name": "harmonic phonons by finite displacements in r²SCAN", "program": "The DFT code for the forces and phonopy 4.13 for the interpolation, with our own scripts for the force constants and sums", "known_error": "In our tests of r²SCAN on magnetic insulators, mostly with a U, the highest optical frequency at Γ, without any longitudinal shift, was typically 1% from the measured one and at worst 35% (17 crystals), and the entropy, which lacks the spins' part, up to 22% too low (4)."}, "notes": ["The force constants are from frozen waves at 8 distinct wavevectors, on a superlattice that is at least 11 Å across.", "The LO–TO splitting is from Born charges and ε∞ found by perturbation theory with PBEsol+U, on the crystal as relaxed in PBEsol+U, with a U of 3.5 eV on Ru, so the longitudinal modes and the highest frequency are less sure than the rest.", "The sums over the modes are given whether or not the crystal survives to each temperature, and leave out anharmonicity, thermal expansion and the spins' part.", "An instability between the calculated wavevectors could be missed, as could a weak one to a uniform strain.", "The Debye temperature is that of a Debye spectrum with the same mean frequency, and can lie far from the usual one, which rests on the sound waves.", "The dispersion's lines are in the reciprocal axes of the conventional cell, and run from Γ up to the wave that doubles the primitive cell. A point with * is interpolated, which is least sure for the lowest branches, and can make a real mode imaginary. At ζ = 0 the longitudinal modes have their shift for that direction.", "Wavevectors q are in the reciprocal axes of the conventional cell.", "The remaining notes are on the crystal's structure and ground state.", "r²SCAN can choose the wrong magnetic order, or give one to a crystal that really has none."], "caution": "The crystal's structure or ground state is in some doubt; see the notes after the results.", "values": {"has_imaginary_modes": false, "highest_frequency_cm-1": 743, "optical_frequencies_at_gamma_cm-1": [89, 96, 114, 130, 137, 150, 155, 157, 162, 164, 182, 184, 185, 188, 193, 197, 203, 216, 219, 224, 239, 246, 253, 258, 261, 277, 296, 303, 307, 313, 314, 344, 356, 364, 364, 375, 378, 391, 417, 421, 421, 425, 428, 440, 456, 512, 520, 531, 543, 548, 560, 568, 576, 584, 684, 725, 743], "frequencies_at_zone_boundary_cm-1": {"q = (0, 0, 1/2)": [62, 62, 70, 70, 119, 119, 129, 129, 152, 152, 162, 162, 169, 169, 185, 185, 189, 189, 206, 206, 223, 223, 239, 239, 250, 250, 255, 255, 287, 287, 298, 298, 317, 317, 358, 358, 360, 360, 382, 382, 417, 417, 425, 425, 442, 442, 446, 446, 521, 521, 548, 548, 558, 558, 580, 580, 697, 697, 735, 735], "q = (1/2, 0, 0)": [75, 77, 90, 98, 114, 121, 122, 125, 134, 147, 153, 153, 159, 169, 182, 194, 198, 202, 213, 213, 217, 226, 229, 243, 244, 248, 248, 257, 272, 287, 288, 309, 325, 333, 353, 364, 370, 373, 384, 398, 398, 403, 403, 408, 455, 459, 462, 472, 546, 549, 551, 552, 557, 560, 568, 569, 718, 720, 729, 732], "q = (1/2, 1/2, 1/2)": [79, 79, 85, 85, 119, 119, 129, 129, 139, 139, 141, 141, 156, 156, 186, 186, 200, 200, 201, 201, 221, 221, 228, 228, 246, 246, 250, 250, 296, 296, 312, 312, 325, 325, 362, 362, 363, 363, 392, 392, 394, 394, 413, 413, 445, 445, 458, 458, 529, 529, 535, 535, 566, 566, 578, 578, 690, 690, 728, 728], "q = (0, 1/2, 1/2)": [82, 82, 102, 102, 113, 113, 114, 114, 136, 136, 165, 165, 169, 169, 189, 189, 207, 207, 216, 216, 223, 223, 232, 232, 237, 237, 262, 262, 289, 289, 290, 290, 331, 331, 363, 363, 378, 378, 385, 385, 405, 405, 412, 412, 448, 448, 456, 456, 550, 550, 552, 552, 566, 566, 567, 567, 717, 717, 733, 733], "q = (1/2, 0, 1/2)": [82, 82, 96, 96, 102, 102, 131, 131, 136, 136, 146, 146, 168, 168, 191, 191, 201, 201, 215, 215, 220, 220, 227, 227, 244, 244, 253, 253, 285, 285, 306, 306, 322, 322, 356, 356, 373, 373, 385, 385, 393, 393, 413, 413, 453, 453, 468, 468, 538, 538, 553, 553, 554, 554, 575, 575, 717, 717, 726, 726], "q = (0, 1/2, 0)": [84, 84, 95, 95, 108, 108, 135, 135, 139, 139, 162, 162, 168, 168, 181, 181, 187, 187, 208, 208, 220, 220, 232, 232, 258, 258, 259, 259, 290, 290, 295, 295, 337, 337, 348, 348, 373, 373, 395, 395, 402, 402, 411, 411, 440, 440, 460, 460, 535, 535, 559, 559, 564, 564, 572, 572, 717, 717, 726, 726], "q = (1/2, 1/2, 0)": [88, 88, 96, 96, 105, 105, 132, 132, 139, 139, 145, 145, 159, 159, 173, 173, 198, 198, 209, 209, 214, 214, 224, 224, 254, 254, 259, 259, 284, 284, 325, 325, 332, 332, 358, 358, 366, 366, 392, 392, 394, 394, 409, 409, 440, 440, 464, 464, 537, 537, 550, 550, 567, 567, 572, 572, 702, 702, 725, 725]}, "dispersion_cm-1": {"(ζ, 0, 0)": {"ζ = 0": [0, 0, 0, 89, 98, 114, 130, 140, 150, 155, 161, 162, 164, 182, 184, 185, 188, 197, 199, 216, 219, 224, 239, 241, 246, 253, 261, 261, 277, 296, 303, 307, 314, 314, 344, 356, 364, 369, 376, 378, 417, 418, 421, 425, 428, 440, 440, 456, 514, 520, 543, 545, 560, 568, 576, 584, 684, 692, 725, 743], "ζ = 1/4*": [58, 69, 82, 97, 99, 113, 132, 134, 145, 146, 149, 152, 158, 176, 177, 185, 193, 204, 208, 210, 222, 227, 236, 239, 249, 249, 252, 262, 279, 282, 294, 313, 322, 326, 352, 360, 363, 366, 381, 381, 404, 409, 413, 416, 445, 452, 453, 462, 527, 527, 550, 553, 560, 565, 572, 580, 701, 702, 726, 742], "ζ = 1/2": [75, 77, 90, 98, 114, 121, 122, 125, 134, 147, 153, 153, 159, 169, 182, 194, 198, 202, 213, 213, 217, 226, 229, 243, 244, 248, 248, 257, 272, 287, 288, 309, 325, 333, 353, 364, 370, 373, 384, 398, 398, 403, 403, 408, 455, 459, 462, 472, 546, 549, 551, 552, 557, 560, 568, 569, 718, 720, 729, 732]}, "(0, ζ, 0)": {"ζ = 0": [0, 0, 0, 89, 96, 115, 131, 137, 150, 155, 157, 162, 164, 182, 185, 188, 193, 196, 199, 203, 216, 219, 226, 246, 253, 258, 259, 261, 278, 299, 303, 307, 313, 314, 344, 364, 364, 375, 378, 391, 393, 421, 421, 425, 428, 431, 444, 456, 512, 531, 541, 548, 560, 568, 576, 584, 684, 695, 725, 743], "ζ = 1/4*": [51, 56, 93, 100, 101, 107, 127, 138, 146, 148, 152, 158, 165, 173, 180, 182, 184, 194, 202, 212, 217, 224, 232, 240, 244, 257, 265, 265, 279, 298, 299, 306, 317, 329, 347, 353, 365, 377, 385, 397, 397, 409, 415, 423, 434, 434, 451, 460, 523, 539, 542, 555, 555, 571, 575, 581, 696, 703, 724, 742], "ζ = 1/2": [84, 84, 95, 95, 108, 108, 135, 135, 139, 139, 162, 162, 168, 168, 181, 181, 187, 187, 208, 208, 220, 220, 232, 232, 258, 258, 259, 259, 290, 290, 295, 295, 337, 337, 348, 348, 373, 373, 395, 395, 402, 402, 411, 411, 440, 440, 460, 460, 535, 535, 559, 559, 564, 564, 572, 572, 717, 717, 726, 726]}, "(0, 0, ζ)": {"ζ = 0": [0, 0, 0, 89, 99, 114, 130, 145, 150, 155, 160, 162, 164, 183, 184, 185, 188, 197, 201, 216, 219, 224, 239, 243, 246, 253, 258, 261, 277, 296, 303, 307, 313, 314, 344, 356, 364, 366, 378, 391, 417, 417, 421, 425, 426, 428, 440, 456, 520, 520, 543, 545, 560, 568, 576, 584, 682, 684, 725, 743], "ζ = 1/4*": [34, 38, 72, 82, 91, 117, 134, 136, 147, 156, 159, 168, 175, 176, 178, 181, 192, 193, 199, 213, 219, 226, 235, 246, 249, 251, 255, 259, 281, 294, 297, 302, 315, 317, 348, 357, 361, 366, 379, 387, 416, 418, 425, 425, 431, 434, 445, 452, 520, 520, 545, 546, 556, 565, 577, 583, 689, 692, 727, 742], "ζ = 1/2": [62, 62, 70, 70, 119, 119, 129, 129, 152, 152, 162, 162, 169, 169, 185, 185, 189, 189, 206, 206, 223, 223, 239, 239, 250, 250, 255, 255, 287, 287, 298, 298, 317, 317, 358, 358, 360, 360, 382, 382, 417, 417, 425, 425, 442, 442, 446, 446, 521, 521, 548, 548, 558, 558, 580, 580, 697, 697, 735, 735]}}, "density_of_states": {"bin_width_cm-1": 40, "percent_of_modes": [0, 2, 8, 10, 10, 10, 7, 7, 6, 8, 6, 6, 0, 8, 6, 0, 0, 3, 3]}, "mean_frequency_cm-1": 327, "mean_frequency_by_element_cm-1": {"Ca": 204, "Lu": 140, "Ru": 270, "O": 409}, "debye_temperature_of_the_mean_frequency_K": 628, "widest_gap_cm-1": 98, "branch_groups": [{"branches": 48, "range_cm-1": [0, 472], "kinetic_energy_percent": {"O": 51, "Ca": 25, "Lu": 12, "Ru": 11}}, {"branches": 8, "range_cm-1": [512, 584], "kinetic_energy_percent": {"O": 94}}, {"branches": 4, "range_cm-1": [682, 743], "kinetic_energy_percent": {"O": 95}}], "zero_point_energy_meV_per_atom": 60.9, "vibrational_free_energy_meV_per_atom": {"50 K": 61, "100 K": 59, "200 K": 50, "298 K": 32, "600 K": -58, "1000 K": -234}, "vibrational_entropy_J_per_K_mol_atoms": {"50 K": 1.1, "100 K": 4.9, "200 K": 13.4, "298 K": 20.6, "600 K": 35.9, "1000 K": 48.2}, "isochoric_heat_capacity_J_per_K_mol_atoms": {"50 K": 2.8, "100 K": 8.5, "200 K": 16.1, "298 K": 19.8, "600 K": 23.4, "1000 K": 24.4}, "isochoric_specific_heat_at_298_K_J_per_g_K": 0.439, "mean_on_site_force_constant_N_per_m": {"Ca": 114, "Lu": 261, "Ru": 562, "O": 184}, "rms_displacement_along_one_axis_at_298_K_Å": {"Ca": 0.085, "Lu": 0.062, "Ru": 0.053, "O": 0.083}, "rms_displacement_along_one_axis_at_0_K_Å": {"Ca": 0.049, "Lu": 0.029, "Ru": 0.029, "O": 0.057}, "rms_displacement_by_axis_at_298_K_Å": {"Ca": {"a": 0.084, "b": 0.079, "c": 0.089}, "Lu": {"a": 0.063, "b": 0.061, "c": 0.064}, "Ru": {"a": 0.053, "b": 0.051, "c": 0.053}, "O": {"a": 0.082, "b": 0.081, "c": 0.084}}}, "structure": {"cell": {"a": 5.507, "b": 5.71, "c": 9.599, "beta": 124.59}, "sites": [["Ca", "4e", 0.2649, 0.056, 0.7494], ["Lu", "2a", 0, 0, 0], ["Ru", "2d", 0.5, 0, 0.5], ["O", "4e", 0.1609, 0.0386, 0.2651], ["O", "4e", 0.2659, 0.6888, 0.0523], ["O", "4e", 0.3746, 0.2156, 0.0578]], "relaxed_in": "r²SCAN", "starting_structure": "a calculated one from the Open Quantum Materials Database"}, "ground_state": {"method": "r²SCAN", "program": "dft", "energy_above_hull_meV_per_atom": 0, "magnetic_order": "antiferromagnetic"}, "notes_on_the_results": {"notes": ["The optical frequencies at Γ are without the shift of the longitudinal modes, which takes none above the highest.", "The zone's boundary is listed only where a wave doubles the cell. The softest mode there has 49% of its kinetic energy on Lu, 19% on O, 16% on Ru and 16% on Ca, and moves the atoms mostly along a. Lu moves furthest.", "The forces are those of its calculated antiferromagnetic order at 0 K.", "The remaining notes are on the crystal's structure and ground state.", "Learned potentials relaxed some other structures of this formula and put them higher, and DFT didn't calculate them, so one may still be lower.", "Without a U, the gap in r²SCAN of a compound with moments on an open d shell can be several times too narrow.", "The ground state leaves out spin–orbit coupling, which is strong on Ru, and can change or remove the moments, and with them the order and any gap."]}, "run_times": {"this_property": ["r²SCAN single point, 145 runs (spin-polarised): from 22 s (20 atoms, 128 k-points) to 1.8 min (40 atoms, 64 k-points) on 16 vCPUs (AMD EPYC), summing to 2.9 h.", "PBEsol+U single point (20 atoms, 36 k-points, spin-polarised): 24 s on 4 vCPUs (AMD EPYC).", "PBEsol+U single point (20 atoms, 150 k-points, spin-polarised): 21 s on 16 vCPUs (AMD EPYC).", "PBEsol+U relaxation (20 atoms, 36 k-points, spin-polarised, 5 steps): 8 s on 16 vCPUs (AMD EPYC).", "PBEsol+U single point with band energies, 2 runs (20 atoms, 150 k-points, spin-polarised): 34 s (bands at 84 k-points) and 50 s (bands at 147 k-points) on 16 vCPUs (AMD EPYC).", "PBEsol+U DFPT permittivity and Born charges with their ground state (20 atoms, 96 k-points, further k-points of its own for the field's response, spin-polarised): 3.7 min on 16 vCPUs (AMD EPYC).", "phonopy, phonon spectrum and thermal properties from given force constants (20 atoms): 14 s on 4 vCPUs (Intel Xeon).", "phonopy, phonon density of states from given force constants (20 atoms): 6 s on 4 vCPUs (Intel Xeon).", "phonopy, phonon dispersion from given force constants (20 atoms): 2 s on 4 vCPUs (Intel Xeon).", "Together these used 47 vCPU-hours."]}}